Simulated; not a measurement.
{"formula": "YScNiZn", "space_group": "F-43m", "property": "Bader charges", "method": {"name": "r²SCAN, with Bader's analysis of the density", "program": "our DFT code", "known_error": "In our tests on over 100 crystals, our DFT code's and VASP's mean charges of an element differed by 0.01 e in the median, and by about 0.3 e at most, in perchlorates, where our DFT code's match a calculation with all the electrons."}, "notes": ["A Bader charge is not an oxidation state: in a salt it's usually smaller, and in an alloy it also counts how the atoms share the space.", "Our own script averages the atoms' charges, and gives any maximum of the density on a bond between two like atoms of a non-metal or metalloid to those atoms.", "Electrons between the atoms, as in an electride, count as an atom's unless the density has a maximum there."], "structure": {"cell": {"a": 6.714}, "sites": [["Y", "4a", 0, 0, 0], ["Sc", "4b", 0.5, 0.5, 0.5], ["Ni", "4c", 0.25, 0.25, 0.25], ["Zn", "4d", 0.75, 0.75, 0.75]], "relaxed_in": "r²SCAN", "starting_structure": "a calculated one from the Alexandria database"}, "values": {"mean_charges_e": {"Y": 1.5, "Sc": 1.45, "Ni": -1.67, "Zn": -1.28}, "mean_basin_volumes_Å3": {"Y": 15.6, "Sc": 12.4, "Ni": 24.4, "Zn": 23.2}}, "ground_state": {"method": "r²SCAN", "program": "our DFT code", "energy_above_hull_meV_per_atom": 84, "magnetic_order": "none"}, "run_times": {"this_property": ["Our DFT code, r²SCAN single point with Bader charges (4 atoms, 14×14×14 k-mesh): 13 s on 4 vCPUs (AMD EPYC)."]}}